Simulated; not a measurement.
{"formula": "HgInAlSe4", "space_group": "I-4", "property": "effective masses", "method": {"name": "r²SCAN+rVV10 without spin–orbit coupling or phonons, as the bare bands' conductivity masses, averaged over each edge's carriers at 300 K", "program": "The DFT code and BoltzTraP2 26.3.1", "known_error": "In our tests against HSE06 with spin–orbit coupling, r²SCAN's mean masses were 8% off for the electrons of 12 semiconductors and 13% off for the holes of nine, which were mostly too light."}, "notes": ["A carrier's mass is the harmonic mean over directions.", "The distance to the next band is the least at one k-point, among the states within 0.1 eV of the edge.", "Spin–orbit coupling on its heavy atoms can change the masses markedly.", "Spin–orbit coupling splits a degenerate valence top, and can make the holes' density-of-states mass lighter.", "The remaining notes are on the crystal's structure and ground state.", "The gap in r²SCAN+rVV10 is typically 20 to 30% too narrow, by our tests.", "With spin–orbit coupling a gap in r²SCAN+rVV10 is usually too narrow, so it needn't be nearer the real one than the gap without."], "values": {"electron_mass_mₑ": 0.16, "electron_masses_by_direction_mₑ": {"in the ab plane": 0.14, "along c": 0.26}, "electron_density_of_states_mass_mₑ": 0.16, "effective_density_of_conduction_states_at_300_K_per_cm3": 1.7e+18, "conduction_bottom_at": "Γ", "distance_to_the_next_conduction_band_eV": 2.33, "hole_mass_mₑ": 0.78, "hole_masses_by_direction_mₑ": {"in the ab plane": 0.76, "along c": 0.82}, "hole_density_of_states_mass_mₑ": 1.4, "effective_density_of_valence_states_at_300_K_per_cm3": 4.1e+19, "valence_top_at": "Γ", "distance_to_the_next_valence_band_eV": 0.0}, "structure": {"cell": {"a": 5.915, "c": 10.937}, "sites": [["Hg", "2a", 0, 0, 0], ["In", "2b", 0, 0, 0.5], ["Al", "2c", 0, 0.5, 0.25], ["Se", "8g", 0.2474, 0.2422, 0.3542]], "relaxed_in": "r²SCAN+rVV10", "starting_structure": "a calculated one, made by putting other elements into a structure from the Materials Project or the Crystallography Open Database and relaxing it with the learned potential PET-OMat"}, "ground_state": {"method": "r²SCAN+rVV10", "program": "dft", "energy_above_hull_meV_per_atom": 2, "magnetic_order": "none"}, "notes_on_the_results": {"notes": ["Two bands meet at the valence top, to within 5 meV."]}, "run_times": {"this_property": ["r²SCAN+rVV10 single point with band energies (7 atoms, 4×4×4 k-mesh, bands at 39 k-points): 21 s on 4 vCPUs (Intel Xeon).", "r²SCAN+rVV10 single point with band energies, 5 runs (7 atoms, 4×4×4 k-mesh): from 12 s (bands at 320 k-points) to 24 s (bands at 249 k-points) on 16 vCPUs (Intel Xeon), summing to 81 s.", "BoltzTraP2, band interpolation and Boltzmann transport (7 atoms, 4 bands, 673 irreducible k-points): 18 s on 4 vCPUs (Intel Xeon).", "Together these used 24 vCPU-minutes."]}}